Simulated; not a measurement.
{"material": "amorphous As₄₆Si₂₁Se₃₃", "nominal_atomic_percent": {"As": 46.0, "Se": 33.0, "Si": 21.0}, "how_its_cells_were_made": "A learned potential (a NEP) cooled 6 melts of about 100 atoms (starting temperature 1200 K) at 0.7 K/ps, under 0.3 GPa, and another, PET-MAD, annealed them. VASP, in r²SCAN+rVV10 without spin, then relaxed each glass's atoms and volume at 0 K. The melts were cooled under a load, which was chosen to bring six trial glasses near their measured densities. So fast a quench leaves more disorder than a real glass has, and the composition may really crystallise or unmix.", "cell": "Number 6 of 6. One cell's values scatter about the glass's.", "atoms_in_the_cell": {"As": 46, "Se": 33, "Si": 21}, "structure": {"method": "A learned potential's quench, last relaxed in r²SCAN+rVV10 by our DFT code.", "cubic_cell_side_angstrom": 14.088, "positions_angstrom": {"As": [[13.84, 9.3, 14.0], [1.81, 5.43, 8.93], [8.32, 1.93, 8.28], [0.58, 4.91, 4.77], [4.77, 11.62, 10.46], [6.52, 2.26, 1.84], [7.72, 1.5, 12.23], [12.58, 0.31, 12.15], [6.0, 4.44, 0.67], [3.28, 3.52, 8.56], [8.65, 4.1, 7.11], [6.87, 5.67, 2.7], [6.44, 11.94, 12.26], [9.52, 12.12, 7.62], [1.49, 7.07, 7.16], [10.45, 13.76, 13.33], [8.54, 2.54, 4.7], [13.92, 12.22, 11.83], [9.73, 12.5, 11.33], [6.37, 4.98, 6.74], [7.35, 7.18, 13.54], [8.24, 8.84, 7.05], [0.01, 10.01, 3.44], [12.27, 10.5, 12.55], [3.63, 9.84, 11.77], [5.4, 1.22, 6.27], [7.45, 4.82, 12.81], [7.84, 0.69, 6.14], [8.76, 10.25, 9.07], [12.43, 8.85, 1.94], [8.29, 11.01, 5.77], [1.82, 9.05, 10.3], [5.57, 4.2, 8.93], [5.3, 13.26, 13.99], [11.61, 11.25, 6.58], [12.24, 12.84, 3.1], [11.23, 14.02, 10.05], [9.78, 7.2, 0.07], [12.75, 10.27, 8.52], [5.89, 1.79, 8.64], [5.31, 3.4, 5.19], [2.74, 6.05, 5.32], [7.35, 0.42, 0.33], [13.44, 13.19, 1.01], [10.94, 10.79, 2.27], [7.58, 13.59, 10.79]], "Se": [[6.2, 11.4, 6.94], [0.35, 13.35, 8.22], [5.31, 8.17, 5.01], [4.26, 1.42, 2.23], [10.41, 6.12, 3.8], [5.5, 2.34, 11.92], [2.76, 4.83, 1.31], [4.03, 6.28, 12.01], [2.83, 10.43, 6.83], [10.5, 7.9, 7.05], [8.56, 5.4, 9.36], [0.13, 2.3, 10.05], [11.51, 1.15, 6.9], [10.05, 3.34, 1.14], [0.73, 2.08, 2.09], [13.99, 13.47, 4.66], [5.11, 7.89, 8.69], [7.29, 8.26, 11.38], [13.18, 5.44, 1.38], [4.94, 8.9, 1.15], [2.24, 1.76, 13.01], [0.24, 5.78, 11.9], [1.93, 8.61, 3.0], [2.57, 11.72, 0.89], [1.29, 2.79, 5.69], [11.11, 4.19, 11.89], [10.19, 0.08, 3.33], [12.26, 5.09, 8.55], [11.05, 7.74, 10.91], [4.36, 11.66, 3.79], [8.25, 8.94, 2.92], [3.24, 13.46, 10.75], [12.32, 3.08, 4.08]], "Si": [[10.68, 1.69, 4.84], [0.43, 11.08, 1.32], [12.92, 12.35, 9.68], [10.79, 9.03, 9.01], [11.44, 4.51, 2.55], [5.04, 8.1, 10.99], [13.97, 4.42, 9.97], [3.23, 3.9, 6.23], [4.14, 0.59, 12.47], [2.98, 8.6, 8.24], [12.81, 13.34, 6.61], [0.83, 4.33, 2.44], [10.68, 5.61, 10.09], [6.16, 7.98, 2.86], [3.44, 10.18, 2.32], [2.06, 6.72, 10.92], [9.71, 4.89, 13.55], [2.69, 2.53, 1.02], [4.75, 10.32, 5.57], [11.57, 11.94, 0.21], [8.9, 6.84, 2.25]]}}, "density": {"method": "The volume that VASP's r²SCAN+rVV10 gave after the learned potential's quench.", "known_error": "It was about 4% under the measured density in 32 chalcogenide glasses and films.", "g_per_cm3": 3.94}, "thermal_conductivity": {"method": "Calculated by the harmonic theory of Allen and Feldman, in r²SCAN+rVV10 without spin, by our plane-wave PAW DFT code. That relaxed the cell's atoms again at its volume, to 0.003 eV/Å, and found its force constants by perturbation theory, at 300 eV and Γ. They were interpolated to 4×4×4 wavevectors. The long-ranged forces of the Born charges are left out in this cell, where the filled and empty levels at that k-point, which may be a defect's, lie within 0.5 eV, and the levels there are smeared by 0.05 eV. A mode's diffusivity sums its couplings to the others by the heat flux, and we gave that sum's delta function a Gaussian's standard deviation of 0.52 meV, which is four spacings of the lower half of the modes. The modes have Bose–Einstein statistics, and the structure is frozen at every temperature. Anharmonicity, the long free paths of sound waves, any electrons' heat and a film's interfaces are left out.", "known_error": "It usually reads low, and it failed its check on changes. For about 35 chalcogenide glasses and films at room temperature, it gave a median of about 0.75 of the measured value, and 0.6 to 1.15 for eight in ten. Most bulk selenides read about 0.7, as did Ge₂Sb₂Te₅, the best-measured film, while one laboratory's films and two Te-rich glasses mostly read high. It followed the changes among bulk Ge–Ga–Se glasses, but among like tellurides it did worse than assuming none. Other temperatures are unchecked, and many such glasses soften or crystallise below 600 K.", "at_300_k_w_per_m_k": 0.158, "along_x_y_and_z_at_300_k_w_per_m_k": [0.181, 0.134, 0.159], "by_temperature_w_per_m_k": {"100 K": 0.136, "150 K": 0.147, "200 K": 0.153, "250 K": 0.156, "300 K": 0.158, "400 K": 0.16, "500 K": 0.161, "600 K": 0.162}}, "run_times": ["r²SCAN+rVV10 relaxation, perturbation theory and Allen–Feldman sums in our DFT code (100 atoms): 785 s on 16 vCPUs (AMD EPYC)."]}